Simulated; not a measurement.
{"formula": "Zn4O(AsO4)2", "space_group": "P2_1/c", "property": "point defect", "of": {"defect": "As on Zn's site", "site": ["Zn", "4e", 0.3986, 0.0207, 0.8453]}, "method": {"name": "HSE06 supercell at one k-point, with the atoms held where r²SCAN left them after a search in PBEsol, and corrected for its size", "program": "VASP 6.6.1, with our DFT code for the band gap and the permittivities, and pydefect 0.10.1 for the correction"}, "notes": ["Only the nearest neighbours are listed, so longer bonds may be left out.", "The remaining notes are on the crystal's structure and ground state.", "The gap of an oxide of Zn, Cd, In or tetravalent Sn in r²SCAN is often half the real one."], "caution": "Some of these results are doubtful; see the notes after them.", "structure": {"cell": {"a": 9.798, "b": 8.184, "c": 10.41, "beta": 120.9}, "sites": [["Zn", "4e", 0.0162, 0.1927, 0.0059], ["Zn", "4e", 0.295, 0.7428, 0.9578], ["Zn", "4e", 0.3457, 0.1816, 0.5226], ["Zn", "4e", 0.3986, 0.0207, 0.8453], ["As", "4e", 0.0013, 0.5166, 0.2146], ["As", "4e", 0.3431, 0.5048, 0.7348], ["O", "4e", 0.022, 0.0001, 0.1363], ["O", "4e", 0.055, 0.6572, 0.8867], ["O", "4e", 0.1053, 0.1709, 0.4043], ["O", "4e", 0.1931, 0.5725, 0.2838], ["O", "4e", 0.2604, 0.6631, 0.6154], ["O", "4e", 0.278, 0.1799, 0.1547], ["O", "4e", 0.3246, 0.5244, 0.8869], ["O", "4e", 0.4545, 0.0147, 0.6927], ["O", "4e", 0.4947, 0.1742, 0.0087]], "relaxed_in": "r²SCAN", "starting_structure": "a measured one from the Crystallography Open Database"}, "values": {"host_band_gap_eV": 3.8, "stable_charges": null, "transition_levels": [{"charges": "+3/+1", "above_valence_band_eV": null, "below_conduction_band_eV": null}, {"charges": "+1/0", "above_valence_band_eV": null, "below_conduction_band_eV": null}]}, "ground_state": {"method": "r²SCAN", "program": "our DFT code", "energy_above_hull_meV_per_atom": 0, "magnetic_order": "none"}, "notes_on_the_results": {"notes": ["Charges from +3 to +1 were calculated, in a supercell of 120 atoms whose images lie 10.4 Å apart. There, at one mean-value k-point, away from Γ, VASP relaxed 13 defect structures with PBEsol, and then, with r²SCAN, the best at each charge that the defect held. A relaxation stops, often at its first step in the second functional, once it is predicted to gain under 4 meV more in the first or 8 meV in the second, and that gain is counted. One that runs out of steps may have up to 50 meV left. The size correction (after Kumagai and Oba) uses a static permittivity of 8.8 to 14.5 by axis. Of three sites it is on the one that is lowest at a charge of +3, by 1.15 and 1.61 eV in PBEsol. Its other charges were started only there, and on another site its levels may differ. Of the four sites that Zn has, only three were calculated.", "VASP then ran HSE06 on three of the defect's structures and on the perfect cell, with the atoms held. Those are the states that were stable in r²SCAN or might become so, and the hybrid hasn't tested any other charge. The valence-band top is the perfect cell's highest level, moved by r²SCAN's step from its k-point to the true top, and the gap of 3.8 eV is HSE06's by our DFT code.", "The study in r²SCAN has these doubts. At a charge of +3, but for the move of the valence-band top to HSE06's, holes are bound hardly more deeply than in the perfect crystal, if at all, and may lie on the host. So that charge isn't counted. Whether a charge more positive than +1 is stable isn't known, since that turns on an energy that this method can't give. No charge more negative than +1 was calculated. The defect may rearrange again to take more carriers, so which of those are stable isn't known. The hybrid ran only on its structures, so a level beside a charge of +3 and 0 isn't settled here either.", "As the Fermi level rises through the gap, the defect's charge seems to go from +3 to +1, then 0. (+3/+1) isn't settled, and came out 1.87 eV above the valence-band top and 1.93 eV below the conduction-band bottom. It takes more than one electron at once (negative U), and there the charge +2 lies 0.49 eV higher. (+1/0) is shallow: no supercell had that charge, and a hydrogen-like model with a calculated band mass of 0.31 free-electron masses binds it by roughly 0.035 eV. No negative state was found to be stable in the gap.", "Counting from the valence-band top, the study from r²SCAN's energies, in the same gap, has (+3/+1) at 1.82 eV; (+1/0) shallow, about 0.035 eV from the conduction-band bottom by a hydrogen-like model. Not all of that study's levels are settled.", "At a charge of +3, it has 4 O at 1.69 to 1.74 Å, where Zn had 4 O at 1.93 to 2.08 Å, and 2 Zn atoms have moved 0.7 Å away from the defect's site. At a charge of +1, it has 3 O at 1.80 to 1.95 Å, where Zn had 4 O at 1.93 to 2.08 Å (of which 1 O is now 2.26 Å away).", "No run was made at a charge of 0, so a deeper state there isn't ruled out. No run was made at a negative charge, since the search stops where PBEsol shows no level of the defect's own for more electrons, so such a state isn't ruled out. No search was made for a distortion that traps its electron on the host's atoms, and one so light is taken to stay free.", "HSE06 often makes so wide a gap too narrow, by a few tenths of an eV or, in the widest, by over 2 eV, so levels may lie further from one edge or both than is given, and one just inside the true gap may be missed.", "Another form of this crystal is 1 meV per atom lower, so this one may be unstable to a distortion that this supercell can't hold."], "on_the_method": {"known_error": "This sort of defect wasn't checked systematically, but donors' levels deeper than 0.1 eV were 0.3 eV from measured ones on average, and anion vacancies' 0.5 eV."}}, "run_times": {"this_property": ["Our DFT code, r²SCAN single point (60 atoms, 16 k-points): 12 s on 16 vCPUs (AMD EPYC).", "Our DFT code, HSE06 single point with band energies (60 atoms, 20 k-points, bands at 1 k-point): 49 min on 32 vCPUs (AMD EPYC).", "Our DFT code, r²SCAN single point with band energies (60 atoms, 36 k-points, bands at 4 k-points): 19 s on 16 vCPUs (AMD EPYC).", "Our DFT code, r²SCAN DFPT Γ-point phonons, permittivity and Born charges with their ground state (60 atoms, 24 k-points, further k-points of its own for the field's response): 12 min on 16 vCPUs (AMD EPYC).", "pydefect, finite-size charge corrections, 19 runs: 2 to 4 s each on 4 vCPUs (AMD EPYC), summing to 54 s.", "Its runs, timed or not, include those on the perfect crystal, and the semilocal search for the defect's structures."]}}